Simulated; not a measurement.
{"formula": "LaInOSe2", "space_group": "Aem2", "property": "dielectric response", "method": {"name": "r²SCAN perturbation theory, at 0 K", "program": "dft", "known_error": "In our tests against measurements, in r²SCAN, electronic permittivities of main-group and closed-shell compounds were typically 4% too high (65 crystals)."}, "notes": ["In our tests on crystals that have gaps under 1.5 eV and no Pb or Bi, the electronic permittivity was up to 40% off.", "The indices and the reflectance, at normal incidence, hold well below the gap and above the vibrations, and the polarisability is by Clausius and Mossotti's relation. A single permittivity is a mean over directions, and the single index and the reflectance follow from the mean electronic permittivity. The principal indices are listed lowest first, and the birefringence is their spread.", "Tensors have x along a and y in the plane of a and b, and a Born tensor is that of the atom at its site's listed position, with a row for each direction of the field. An element's sites are numbered in the structure's order.", "The listed frequencies are harmonic, at Γ and transverse, with each degenerate set given once, and a negative one is imaginary. Stability away from Γ wasn't calculated.", "The remaining notes are on the crystal's structure and ground state.", "The gap in r²SCAN is typically 20 to 30% too narrow, by our tests."], "caution": "Some of these results are doubtful; see the notes after them.", "structure": {"cell": {"a": 13.417, "b": 5.831, "c": 5.927}, "sites": [["La", "4c", 0.0899, 0.25, 0], ["In", "4c", 0.3907, 0.25, 0.4379], ["O", "4a", 0, 0, 0.2483], ["Se", "4c", 0.2059, 0.25, 0.5009], ["Se", "4c", 0.4134, 0.25, 0.9843]], "relaxed_in": "r²SCAN", "starting_structure": "a guess, made by putting other elements into another crystal's structure, and relaxing or resizing it with learned potentials"}, "values": {"static_permittivity": null, "electronic_permittivity": 7.31, "ionic_permittivity": null, "refractive_index": 2.7, "principal_refractive_indices": [2.671, 2.696, 2.743], "birefringence": 0.071, "reflectance_below_the_gap": 0.212, "electronic_polarisability_Å3_per_formula_unit": 18.8, "static_permittivity_tensor": null, "electronic_permittivity_tensor": [[7.27, 0, 0], [0, 7.52, 0], [0, 0, 7.14]], "born_charges_e": [{"site": "La", "mean": 4.69, "tensor": [[4.97, 0, -0.03], [0, 4.55, 0], [0, 0, 4.56]]}, {"site": "In", "mean": 3.46, "tensor": [[2.52, 0, -0.18], [0, 4.2, 0], [0.2, 0, 3.67]]}, {"site": "O", "mean": -3.39, "tensor": [[-3.83, -0.02, 0], [-0.02, -3.15, 0], [0, 0, -3.2]]}, {"site": "Se1", "mean": -2.12, "tensor": [[-2.23, 0, 0.07], [0, -2.11, 0], [0.03, 0, -2.03]]}, {"site": "Se2", "mean": -2.64, "tensor": [[-1.42, 0, 0.08], [0, -3.48, 0], [0.28, 0, -3.02]]}], "infrared_active_frequencies_cm-1": [-41, 33, 49, 50, 73, 80, 89, 98, 107, 122, 123, 164, 170, 183, 184, 239, 263, 275, 279, 302, 414, 457], "permittivity_that_each_adds": null, "other_optical_frequencies_cm-1": [-28, 79, 129, 138, 395], "highest_polar_longitudinal_frequency_cm-1": 516}, "ground_state": {"method": "r²SCAN", "program": "dft", "energy_above_hull_meV_per_atom": 0, "magnetic_order": "none"}, "notes_on_the_results": {"notes": ["The least direct gap is only 1.33 eV in r²SCAN, whose gaps are usually too narrow, so the electronic permittivity and the figures that grow with it may be too large. In our tests r²SCAN's ε∞ was 7% above measurement in GaAs, but 29% in Cu₂O, whose band edge has d states.", "The static permittivity is too unsure to count as a result. A vibration at Γ is imaginary, at 41i cm⁻¹, so in r²SCAN the crystal would distort, unless zero-point motion or heat holds it. The ions' response holds only at a minimum. Moving the atoms along the vibration at 41i cm⁻¹ would lower the space group to Pc. From the electrons and the real vibrations alone, the static permittivity would be 13.4 along a, 30.1 along b and 25.7 along c, with a mean of 23.1. That leaves out a polar vibration that came out imaginary or at zero, so a real crystal's value may be far higher for a field along that vibration's dipole.", "The lowest optical vibration's kinetic energy is 71% In and 22% Se, and the highest one's 89% O.", "By site, the lowest vibration's kinetic energy is 71% In and 14% Se2."]}, "run_times": {"this_property": ["r²SCAN DFPT Γ-point phonons, permittivity and Born charges with their ground state (10 atoms, 120 k-points, further k-points of its own for the field's response): 82 s on 16 vCPUs (AMD EPYC)."]}}